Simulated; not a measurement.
{"formula": "ZrC", "space_group": "Fm-3m", "property": "surface energy and work function", "of": {"face": "(1 1 1)", "termination": "half a plane of Zr, with C at 1.36 Å beneath it as cut"}, "method": {"name": "r²SCAN on a slab", "program": "dft", "known_error": "In our r²SCAN tests, work functions were 0.2 eV too low on average and up to 0.7 (37 faces of 16 crystals), and five elements' mean surface energies within 21% of measurement; compounds' are untested."}, "notes": ["The surface stress is rough: in our test on one face of a metal, it went from 0.8 to 1.9 N/m with the mesh and the thickness.", "The cut leaves half of one plane on each side, and a face that ends in a whole plane can have very different values.", "The cut breaks 52.0 Zr–Zr (3.33 Å) and 31.2 Zr–C (2.36 Å) bonds per nm², for the two new faces together.", "The slab is bare and stoichiometric. A learned potential (PET-OMat) chose its cut and starting positions, from which r²SCAN relaxed it. A reconstruction may have been missed, and no other thickness was tried."], "structure": {"cell": {"a": 4.711}, "sites": [["Zr", "4a", 0, 0, 0], ["C", "4b", 0.5, 0.5, 0.5]], "relaxed_in": "r²SCAN", "starting_structure": "a measured one from the Crystallography Open Database", "slab": {"atoms": 24, "thickness_A": 16.3, "surface_cell": {"a": 3.33, "b": 5.77, "gamma": 90.0}}}, "values": {"surface_energy_J_per_m2": 3.96, "work_function_eV": 2.54, "tensile_surface_stress_averaged_over_directions_N_per_m": -1.0, "outer_atoms_move_out_from_slab_middle_A": {"Zr": -0.26}}, "measured": ["Measured on ZrC (Fm-3m): mean surface energy 0.9 J/m².", "Measured on ZrC (Fm-3m): work function 3.8 eV.", "Measured on ZrC (Fm-3m): work function 3.9 eV."], "ground_state": {"method": "r²SCAN", "program": "dft", "energy_above_hull_meV_per_atom": 0, "magnetic_order": "none"}, "run_times": {"this_property": ["The learned potential PET-OMat, first guess at the structure, which DFT may not use (2 atoms): 9 s on 4 vCPUs (AMD EPYC).", "The learned potential PET-OMat, screening and relaxations of candidate slabs, 3 runs (at most 112 atoms): from 18 s (1 face) to 34 s (7 faces) on 16 vCPUs, summing to 74 s.", "r²SCAN relaxation in a fixed cell, 4 runs (cell with vacuum, 5 steps): from 20 s (14 atoms, 121 k-points) to 4.2 min (36 atoms, 48 k-points) on 16 vCPUs (AMD EPYC), summing to 6.9 min.", "r²SCAN single point, 5 runs: from 12 s (14 atoms, 289 k-points, cell with vacuum) to 59 s (4 atoms, 4,080 k-points) on 4 vCPUs, summing to 2.6 min.", "r²SCAN single point, 3 runs (cell with vacuum): from 29 s (18 atoms, 204 k-points) to 80 s (36 atoms, 108 k-points) on 16 vCPUs (AMD EPYC), summing to 2.4 min.", "Together these used 3.0 vCPU-hours.", "These runs were for 4 cuts of its faces together."]}}